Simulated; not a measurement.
{"formula": "Au3SbTe", "space_group": "R3m", "property": "Mössbauer parameters", "of": {"nucleus": "121Sb"}, "method": {"name": "r²SCAN+rVV10", "program": "dft", "known_error": "These runs use's own PAW data, which differ from the ground state's."}, "notes": ["The parameters are for atoms at rest. Velocities are for the γ ray of 37.13 keV. The coupling is eQVzz, for the ground level's tabulated quadrupole moment Q of −543 mb (Stone, IAEA, INDC(NDS)-0833, 2021).", "Spin–orbit coupling is left out, which can move the gradients at and beside Au, Sb and Te. In our tests it moved some heavy elements' by next to nothing, and Bi's in Bi₂Se₃ by over half."], "values": {"sites": {"Sb": {"isomer_shift_mm_per_s": 0.53, "quadrupole_coupling_mm_per_s": -19.97, "Vzz_1e21_V_per_m2": 45.5, "asymmetry": 0, "Vzz_axis": "along c (towards a neighbouring Te)"}}}, "structure": {"cell": {"a": 8.464, "c": 6.621}, "sites": [["Au", "9b", 0.1657, 0.8343, 0], ["Sb", "3a", 0, 0, 0.4386], ["Te", "3a", 0, 0, 0.8608]], "relaxed_in": "r²SCAN+rVV10", "starting_structure": "a calculated one from the Alexandria database"}, "ground_state": {"method": "r²SCAN+rVV10", "program": "dft", "energy_above_hull_meV_per_atom": 131, "magnetic_order": "none"}, "notes_on_the_results": {"notes": ["By Löwdin's projections in the DFT code, Sb's valence shell holds 1.67 s and 3.48 p electrons, of which the p orbital along the axis of Vzz holds 0.85 electrons, and the two across it 1.31 each on average. These counts move charge from anions to cations, so they compare only between sites with like neighbours, and to about 0.03 electron. In our tests such counts followed large changes of a gradient, but not always those of about 10%. In a few test crystals an s electron was worth about −19 mm/s of shift, and a p electron +1.", "The isomer shift is against InSb, from the density at the nucleus by a straight line that is fitted to the measured shifts of 16 sites. How well it ranks similar crystals hasn't been tested."]}, "run_times": {"this_property": ["r²SCAN+rVV10 single point with electric field gradients (5 atoms, 15×15×15 k-mesh): 3.6 min on 4 vCPUs (Intel Xeon).", "r²SCAN+rVV10 single point with electric field gradients on a coarser k-mesh as a check (5 atoms, 1,408 k-points): 64 s on 4 vCPUs (Intel Xeon).", "r²SCAN+rVV10 single point (5 atoms, 9×9×9 k-mesh): 28 s on 4 vCPUs (AMD EPYC).", "Together these used 21 vCPU-minutes."]}}